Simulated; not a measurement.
{"formula": "La2Co2Zn", "space_group": "C2/c", "property": "electric field gradients and quadrupole couplings", "method": {"name": "r²SCAN", "program": "dft", "known_error": "In our tests on 74 crystals, none a known magnet or with a U, 83 quadrupole couplings lay typically 10% from the measured ones, but small ones can be far off, and in four salts with nearly degenerate d orbitals Fe's Mössbauer splittings were mostly 1.6 to 3 times too large."}, "notes": ["The gradients are for atoms at rest. Vzz is the tensor's principal value of largest size. A coupling is the size of eQVzz/h, for the isotope's tabulated quadrupole moment Q (Stone, IAEA, INDC(NDS)-0833, 2021).", "The gradients are those of the magnetic state, whose order, uneven filling of the orbitals or slight distortion can give a site a gradient or an asymmetry that the structure's symmetry forbids. Where it makes a site's atoms differ, the largest is given. An NQR line leaves out the hyperfine field of that order, which would split it.", "The remaining notes are on the crystal's structure and ground state.", "r²SCAN puts the magnetic metals Cr, Fe and Co too low in energy beside many of their compounds, so one that has been made can seem unstable, most of all where that element is among its competing phases.", "r²SCAN can give a metal moments that are too large, or that the real one lacks, and can choose the wrong order."], "caution": "Some of these results are doubtful; see the notes after them.", "values": {"sites": {"La": {"Vzz_1e21_V_per_m2": 11.5, "asymmetry": 0.95, "isotope": "139La", "quadrupole_coupling_size_MHz": 57.3, "highest_NQR_line_MHz": 11.1}, "Co": {"Vzz_1e21_V_per_m2": -1.89, "asymmetry": 0.92, "Vzz_axis": "towards a neighbouring Zn", "isotope": "59Co", "quadrupole_coupling_size_MHz": 19.2, "highest_NQR_line_MHz": 3.74}, "Zn": {"Vzz_1e21_V_per_m2": -6.48, "asymmetry": 0.04, "isotope": "67Zn", "quadrupole_coupling_size_MHz": 19.1, "highest_NQR_line_MHz": 5.73}}}, "structure": {"cell": {"a": 9.434, "b": 5.729, "c": 7.924, "beta": 108.52}, "sites": [["La", "8f", 0.1445, 0.1539, 0.1523], ["Co", "8f", 0.1428, 0.3467, 0.5204], ["Zn", "4e", 0, 0.6261, 0.25]], "relaxed_in": "r²SCAN", "starting_structure": "a calculated one from the Alexandria database"}, "ground_state": {"method": "r²SCAN", "program": "dft", "energy_above_hull_meV_per_atom": 120, "magnetic_order": "antiferromagnetic"}, "notes_on_the_results": {"notes": ["By Löwdin's projections, Co's d orbitals hold 7.94 electrons, and dxy + dx²−y² − (dxz + dyz)/2 − dz² is +0.14, with z along the axis of Vzz. These counts move charge from anions to cations, so they compare only between sites with like neighbours, and to about 0.03 electron. A positive imbalance makes Vzz more positive, but uneven p orbitals, which aren't counted, often outweigh it.", "At La and Zn, a coarser mesh of k-points may change the gradient by up to a quarter, or by 0.04 × 10²¹ V/m² where it is small.", "Where the asymmetry is near 1, Vzz's sign and axis say little.", "The remaining notes are on the crystal's structure and ground state.", "Learned potentials relaxed some other structures of this formula and put them higher, and DFT didn't calculate them, so one may still be lower."]}, "run_times": {"this_property": ["r²SCAN single point with electric field gradients, 2 runs (20 atoms, spin-polarised): 3.0 min (240 k-points) and 5.3 min (490 k-points) on 16 vCPUs (AMD EPYC).", "r²SCAN single point (20 atoms, 250 k-points, spin-polarised): 2.7 min on 16 vCPUs (AMD EPYC).", "Together these used 3.0 vCPU-hours."]}}